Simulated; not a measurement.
{"material": "ZrO2 with La on 12.5% of the cation sites, Ti on 6.25% of the cation sites and compensating vacancies on 3.12% of the O sites, stress-free", "series": ["Fluorite oxides with 4 La on cation sites, 2 Ti on cation sites and 2 anion vacancies, in a cell of 32 formula units, stress-free: the host changes", "ZrO2 with 4 X on cation sites, 2 Ti on cation sites and 2 anion vacancies, in a cell of 32 formula units, stress-free: the element X changes", "ZrO2 with 4 La on cation sites, 2 X on cation sites and 2 anion vacancies, in a cell of 32 formula units, stress-free: the element X changes", "ZrO2 with 2n La on cation sites, n Ti on cation sites and n anion vacancies, in a cell of 32 formula units, stress-free: the number n changes"], "method": "Plane-wave PAW DFT in our DFT code, with static nuclei, in a neutral periodic cell of 32 formula units, Zr26La4Ti2O62. Structures were searched with the learned potential PET-MAD, which also proposed the steps, and relaxed on r²SCAN+rVV10's forces at the k-point (¼, ¼, ¼). Values in r²SCAN, PBEsol and LDA are each relaxed again in that functional, on its own lattice, and HSE06's are single points on the r²SCAN+rVV10 structures. Energies, gaps and charges are taken on four k-points that include Γ, after a search for lower electronic states, which also tries spin in the main method, and in the others if the gap is narrow. A gap is between the last filled and the first empty level there, a defect's included. The smooth cutoff is centred at 570 eV, or 510 eV in HSE06. The cell's edges are free and its angles held. The polar phase's long axis is a, its polar and spacer layers alternate along b, and its polar axis is c. Space groups are those of the pure oxides. The starting state was tested for a plateau by relaxing its atoms further, towards 0.001 eV/Å, and then its cell if they moved, and any fall of over 0.5 meV per formula unit was kept. The reversed states and any minimum on a route weren't tested so. The cations are in one fixed quasi-random arrangement. Coordinations are Hoppe's effective ones, with their weighted bond lengths. The dopants' and vacancies' sites aren't searched again in the reversed state, so it can differ in energy. Uniform reversal is a climbing elastic band on which the rows of anions along c are held in step, as is the ions' net shift along a and b. The atoms are otherwise free. A barrier is its top over the starting state. That top wasn't tested for a second unstable direction, so a lower way may lie beside it. The polarisation is half the charge that a reversal moves along c, by Berry phases. Those phases, and the images' and the reversed state's energies, are at (¼, ¼, ¼). The steepest slope is the field along c at which the band's own path would run downhill throughout. Nothing is relaxed in a field, so it only estimates the intrinsic coercive field. Real films switch by nuclei and moving walls, at lower fields.", "known_errors": ["The checks against measurements give mean differences, for r²SCAN+rVV10 unless another method is named. Our marks were set beforehand. A value's is in brackets, and changes between compositions or stresses have to be within 50% of their size, with 80% going the right way.", "The polarisation by the tetragonal route, against spontaneous ones inferred from Y-doped HfO2 films: 12% off on 3 values (mark 20%). This met our marks.", "That polarisation, against √3 times the remanent one of (111) HfO2 films with Ce, Y or Zr: 2.1 times as large on 5 values (mark 20%); the changes are 46% off; 2 of 2 go the right way. This missed our marks. A remanent value counts only the part of a film that is polar and switches.", "The steepest slope of a uniform reversal's energy against its polarisation, on the route where it's least, against the coercive fields along c of (111) HfO2 films with Ce, Y or Zr: 7.7 times as large on 5 values (mark 50%). This missed our marks. Films switch by nuclei and moving walls.", "Barriers have no measured values. Other dopants weren't checked, nor the effects of vacancies or strain.", "VASP's r²SCAN+rVV10 differs by 4% on 22 barriers (of 74 meV per formula unit on average).", "In undoped crystals, on 24 barriers (of 106 meV per formula unit on average), the differences from the RPA are 5% for r²SCAN+rVV10, 7% for r²SCAN, 5% for PBEsol, 9% for LDA and 12% for HSE06.", "The free path is searched twice, the second time harder, and the lower sound one is kept. ", "Our DFT code warns that the Berry phases' mesh is coarse, but 2×2×4 k-points changed 15 polarisations by 0.3% at most.", "Another quasi-random arrangement of the dopants changed 48 uniform barriers by 11% on average, and 37 meV per formula unit at most."], "doubts": ["Some of these results are doubtful; see the notes after them."], "starting_state": {"r²SCAN+rVV10": {"a_b_c_A": [5.255, 5.154, 5.156], "volume_per_cation_site_A3": 34.91, "by_element": {"La": {"coordination": 7.3, "bond_A": 2.429, "bader_charge_e": 2.15}, "Zr": {"coordination": 6.5, "bond_A": 2.143, "bader_charge_e": 2.68}, "Ti": {"coordination": 5.1, "bond_A": 1.95, "bader_charge_e": 2.32}, "O": {"coordination": 3.2, "bond_A": 2.141, "bader_charge_e": -1.34}}, "mean_anion_shifts_from_fluorite_A": {"tetragonal_along_a": 0.268, "polar_along_c": 0.172, "antipolar_along_c": 0.163}}, "gap_eV": {"r²SCAN+rVV10": 3.28, "HSE06": 4.5}}, "uniform_reversal": {"by the tetragonal structure": {"motion": "The threefold oxygens go back through their fluorite sites, and the same layers end polar.", "no_band_to_a_reversed_state": "In r²SCAN+rVV10 the reversed state relaxed to a structure nearer to the tetragonal phase. It ended 0.38 Å rms from the pure tetragonal phase, with 5 atoms over 0.7 Å from its sites, and 21% of the way to the antipolar phase.", "r²SCAN+rVV10": {"tetragonal_minimum": "a distorted one, in which only 36% of the Hf and Zr that could have eight bonds keep them", "anions'_mean_travel_against_the_cations_A": 0.187, "effective_charge_of_an_anion_over_that_travel_e": -2.06, "images": {"charge_switched_uC_per_cm2": [0.0, 4.9, 11.9, 17.8, 25.1, 30.6, 34.3], "energy_meV_per_formula_unit": [0.0, 4.5, 9.8, 6.2, -4.0, -15.0, -22.3], "largest_force_left_eV_per_A": 0.06}}, "top": {"r²SCAN+rVV10": {"a_b_c_A": [5.234, 5.154, 5.161], "volume_per_cation_site_A3": 34.81, "by_element": {"La": {"coordination": 7.4, "bond_A": 2.424, "bader_charge_e": 2.15}, "Zr": {"coordination": 6.4, "bond_A": 2.143, "bader_charge_e": 2.68}, "Ti": {"coordination": 5.0, "bond_A": 1.948, "bader_charge_e": 2.33}, "O": {"coordination": 3.1, "bond_A": 2.144, "bader_charge_e": -1.34}}, "mean_anion_shifts_from_fluorite_A": {"tetragonal_along_a": 0.246, "polar_along_c": 0.099, "antipolar_along_c": 0.077}}, "gap_eV": {"r²SCAN+rVV10": 3.17, "HSE06": 4.42}}}, "with the layers changing roles": {"motion": "The spacer layers turn polar as the polar ones turn into spacers. Halfway is the Pbcn structure, or the tetragonal one where the antipolar shift vanishes.", "no_band_to_a_reversed_state": "In r²SCAN+rVV10 the reversed state relaxed to a structure nearer to the tetragonal phase. It ended 0.44 Å rms from the pure tetragonal phase, with 9 atoms over 0.7 Å from its sites, and 24% of the way to the polar phase."}, "across the cation planes": {"motion": "The threefold oxygens go on through a plane of cations, by the Pbcm structure. That moves charge the opposite way to the other two routes.", "no_band_to_a_reversed_state": "In r²SCAN+rVV10 the reversed state relaxed to a structure nearer to the tetragonal phase. It ended 0.38 Å rms from the pure tetragonal phase, with 5 atoms over 0.7 Å from its sites, and 21% of the way to the monoclinic phase."}}, "notes_on_the_results": {"doubts": ["The cell that is listed as the polar phase is strongly distorted, and lies 42% of the way to the tetragonal phase. The other energies count from it.", "In PBEsol, the polar phase distorted past our own limits for counting it as that phase, or changed its variant. It ended 0.35 Å rms from the pure polar phase, with 5 atoms over 0.7 Å from its sites, and 48% of the way to the tetragonal phase.", "In LDA, the polar phase relaxed to a structure nearer to the tetragonal phase. It ended 0.39 Å rms from the pure tetragonal phase, with 5 atoms over 0.7 Å from its sites, and 20% of the way to the polar phase."]}, "run_times": ["tighter r²SCAN+rVV10 relaxations of the phases in our DFT code, 12 runs (94 atoms): 47 to 218 s each on 8 vCPUs (AMD EPYC, Intel Xeon).", "one route's r²SCAN+rVV10 relaxations and elastic bands in our DFT code, with starts and steps from PET-MAD, 3 runs (94 atoms): 368 to 708 s each on 8 vCPUs (AMD EPYC, Intel Xeon).", "r²SCAN+rVV10 single points in our DFT code, with a search for lower electronic states and Bader charges (94 atoms): 1,051 s on 8 vCPUs (Intel Xeon).", "the phases, bands and saddle relaxed again in r²SCAN, in our DFT code, with steps from PET-MAD (94 atoms): 244 s on 8 vCPUs (AMD EPYC).", "tighter r²SCAN relaxations of the phases in our DFT code (94 atoms): 456 s on 8 vCPUs (Intel Xeon).", "r²SCAN single points in our DFT code, with a search for lower electronic states (94 atoms): 329 s on 8 vCPUs (Intel Xeon).", "the phases, bands and saddle relaxed again in PBEsol, in our DFT code, with steps from PET-MAD (94 atoms): 167 s on 8 vCPUs (Intel Xeon).", "tighter PBEsol relaxations of the phases in our DFT code (94 atoms): 154 s on 8 vCPUs (Intel Xeon).", "PBEsol single points in our DFT code, with a search for lower electronic states (94 atoms): 61 s on 8 vCPUs (Intel Xeon).", "the phases, bands and saddle relaxed again in LDA, in our DFT code, with steps from PET-MAD (94 atoms): 444 s on 8 vCPUs (Intel Xeon).", "tighter LDA relaxations of the phases in our DFT code (94 atoms): 74 s on 8 vCPUs (Intel Xeon).", "LDA single points in our DFT code, with a search for lower electronic states (94 atoms): 61 s on 8 vCPUs (Intel Xeon).", "HSE06 single points in our DFT code, with a search for lower electronic states (94 atoms): 4,124 s on 16 vCPUs (Intel Xeon).", "r²SCAN+rVV10 single points in our DFT code, with a search for lower electronic states and Berry phases (94 atoms): 772 s on 8 vCPUs (Intel Xeon).", "r²SCAN+rVV10 single points in our DFT code, with a search for lower electronic states, 2 runs (94 atoms): 278 to 380 s each on 8 vCPUs (Intel Xeon)."]}